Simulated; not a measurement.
{"material": "amorphous SiO₂/largely crystalline HfO₂ with an oxide layer of 75% Rb and 25% Ti", "family": "dipole layers between amorphous silica and largely crystalline hafnia", "design": {"dopant": "Ti", "codopant": "Rb", "share": 75}, "added_cations_1e14_per_cm2": {"Rb": 5.44, "Ti": 1.81}, "method": "Learned potentials made this structure. NEP89 quenched the two films, and PET-MAD relaxed them, and then, with every mass set to 25 u, melted the middle of the stack at 5000 K, held it at 3200 K for 4.5 ps, cooled it to 1400 K in 9 ps and then to 100 K, and relaxed it. r²SCAN at 500 eV (PAW, Γ point, dipole correction) then relaxed it for up to 12 steps, towards 0.12 eV/Å. Atoms tagged 0 stayed where the potentials put them, and those tagged 2 moved as one body. The undoped stacks' and crystalline oxides' values were calculated beforehand in the DFT code, with the same PAW files. A threshold shift is the vacuum step of a blank, which is the same stack with a layer of HfO₂, less this stack's.", "check_against_measurements": "This method missed its check: for six elements, differences between mean shifts were 0.32 V off, where 0.25 was allowed and predicting no change gives 0.44. That supports a large change's direction, and not its size. The other quantities are unchecked. No measured shift was compared for Rb. Measured with Ti alone, in other stacks: about +0.25 V for 1 nm of its oxide (Maeng et al., Applied Physics Letters 96, 082905, 2010).", "limits": "There is no silicon channel, gate metal or fixed charge, and the layer was put at the interface by hand. The potentials have no explicit long-range electrostatics. PET-MAD's energies favour large dipoles more than r²SCAN's do, so it probably exaggerates differences between layers. The slab's free faces can set its gap. The melt's height is fixed by an assumed volume for each oxide, which the added thickness mostly repeats.", "note": "This is one small glass. Its step scatters from glass to glass by 0.6 to 1.2 V, depending on the layer, so only the mean of many is a prediction. A state's shares are as the DFT code divides it among the atoms, and another division would give other shares.", "zero_of_the_shifts": "The blank only adds HfO₂ to HfO₂, which should shift nothing, yet its vacuum step lies 0.26 ± 0.05 V from that of the stack with no layer, for an unknown cause. So the zero of these shifts is unsure by about that much, and those from the blank were mostly more negative than the measured ones.", "threshold_shift_of_all_cells_V": {"mean": -1.564, "standard_error": 0.106, "cells": 126, "mean_from_the_stack_with_no_layer": -1.302}, "r2SCAN": {"vacuum_step_hafnia_less_silica_eV": -0.561, "slab_gap_eV": 2.905, "highest_filled_state_shares": {"O": 0.94, "Si": 0.05, "Hf": 0.0, "Rb": 0.0, "Ti": 0.0}, "lowest_empty_state_shares": {"O": 0.22, "Si": 0.0, "Hf": 0.06, "Rb": 0.0, "Ti": 0.72}, "threshold_shift_V": -1.099, "largest_force_left_eV_per_angstrom": 0.093, "dopants": {"Rb": {"effective_coordination_number": 5.46, "oxygen_bond_angstrom": 2.955, "share_of_its_oxygens_on_Si": 0.5, "share_of_its_oxygens_on_Hf": 0.56}, "Ti": {"effective_coordination_number": 4.74, "oxygen_bond_angstrom": 1.897, "share_of_its_oxygens_on_Si": 0.0, "share_of_its_oxygens_on_Hf": 1.0}}, "Si_O_Si_bridges": 45, "oxygens_on_one_Si": 6, "O_O_bonds": 0}, "structure_from_the_learned_potentials": {"cell_angstrom": [10.5, 10.5, 29.0], "elements": "O O O O O O Si O O O O Si O Si O O O O O O Si Si O O O Si O O Si Si O O Si O O O Si Si O O O Si O Si O Si O O O O O Si Si Si O O Si Si O Si O Si O Si O O O Si O O O Si O Hf Hf O O Hf O Hf Hf O O Hf O O Hf O O O O O Hf Hf Hf O O O O O O Hf O Hf O O O Hf O Hf O Hf Hf Hf O O Hf O O O O O O Hf O O O O O O O O Hf O O O Hf Hf O O Hf Hf O O O Rb O Rb Rb O Rb O O Rb O Ti Rb O Ti", "tags": "011100101001001010101011100101000010110010110100011001110010010011011101122211221122222221111111222122221222111221111121211112221121122121222111111111111111111", "positions_angstrom": [[5.513, 0.102, 5.368], [9.682, 0.598, 9.644], [0.021, 6.486, 12.114], [6.233, 7.004, 10.117], [1.048, 9.253, 6.131], [4.401, 6.578, 8.256], [4.336, 3.562, 9.544], [0.268, 1.223, 5.327], [5.545, 0.677, 12.546], [9.171, 1.807, 7.313], [7.974, 6.078, 5.198], [4.27, 0.9, 13.538], [6.774, 4.021, 6.177], [9.333, 6.546, 7.94], [8.124, 0.602, 11.747], [2.059, 8.61, 8.445], [9.45, 8.822, 11.037], [5.366, 3.629, 8.258], [9.374, 6.607, 9.571], [2.837, 3.448, 8.818], [5.133, 7.671, 9.154], [8.251, 4.642, 5.977], [4.067, 5.05, 10.287], [7.998, 6.748, 11.878], [4.338, 2.334, 14.292], [6.03, 10.327, 8.382], [4.247, 4.987, 6.214], [6.353, 0.198, 9.904], [10.263, 1.562, 8.465], [2.503, 8.351, 9.96], [8.074, 7.434, 7.386], [4.642, 2.486, 5.959], [9.298, 1.867, 5.693], [9.106, 3.44, 5.255], [0.214, 0.451, 12.109], [2.879, 0.58, 5.867], [6.592, 0.068, 11.49], [2.676, 5.513, 10.984], [4.71, 0.629, 7.841], [7.489, 8.835, 5.272], [2.831, 0.63, 12.793], [4.408, 0.924, 6.251], [2.069, 6.846, 10.31], [1.781, 0.455, 11.586], [7.22, 0.104, 7.328], [4.601, 5.693, 13.112], [5.75, 8.758, 8.145], [9.016, 5.047, 7.366], [2.831, 7.26, 6.311], [1.913, 1.67, 10.563], [1.921, 9.494, 10.923], [1.318, 0.357, 6.247], [1.547, 7.996, 7.038], [1.655, 3.089, 9.835], [3.098, 5.78, 12.517], [1.583, 4.29, 10.935], [7.268, 7.373, 5.952], [4.265, 6.544, 6.634], [6.675, 9.006, 11.868], [5.257, 3.793, 6.646], [1.049, 0.831, 7.784], [6.565, 7.425, 11.644], [5.643, 7.14, 5.992], [7.098, 10.354, 5.716], [4.854, 2.55, 10.592], [4.11, 8.462, 10.131], [0.276, 7.023, 7.32], [9.493, 10.43, 11.115], [5.424, 7.046, 12.725], [0.194, 2.975, 9.138], [8.124, 0.929, 5.055], [9.473, 7.144, 11.166], [10.474, 9.161, 19.438], [0.505, 1.909, 23.515], [0.506, 7.164, 23.513], [5.758, 3.062, 23.936], [5.821, 2.193, 16.461], [5.622, 8.753, 18.549], [9.26, 8.313, 23.938], [9.257, 9.748, 22.409], [0.634, 4.354, 19.524], [0.554, 0.456, 17.772], [2.251, 8.311, 23.939], [7.505, 7.165, 23.518], [7.505, 0.659, 21.928], [4.005, 0.659, 21.926], [2.256, 4.498, 22.416], [5.756, 8.313, 23.945], [9.256, 5.871, 23.886], [4.325, 10.306, 17.951], [5.561, 4.582, 20.165], [10.171, 8.392, 16.872], [5.697, 3.754, 14.874], [4.216, 0.848, 19.793], [7.899, 2.312, 20.108], [7.594, 3.167, 18.252], [7.509, 3.386, 22.121], [4.006, 5.91, 21.931], [0.509, 5.902, 21.933], [7.615, 3.327, 14.765], [0.507, 3.376, 22.124], [4.005, 7.161, 23.517], [5.753, 0.621, 23.883], [2.255, 9.746, 22.408], [7.518, 8.82, 18.194], [0.506, 8.626, 22.115], [2.258, 5.869, 23.887], [5.757, 4.502, 22.412], [2.362, 4.682, 20.371], [5.404, 3.624, 18.392], [4.316, 10.39, 14.823], [5.755, 9.75, 22.414], [9.26, 4.5, 22.415], [9.192, 9.797, 17.833], [2.772, 7.597, 19.334], [0.103, 6.166, 18.811], [3.973, 6.291, 16.576], [5.923, 2.024, 19.828], [2.254, 3.058, 23.944], [3.852, 2.301, 18.313], [4.006, 3.384, 22.127], [9.977, 2.682, 16.246], [3.88, 5.11, 18.178], [3.926, 6.103, 19.923], [5.64, 4.483, 12.942], [9.255, 0.619, 23.882], [4.007, 8.633, 22.128], [0.505, 0.652, 21.93], [8.262, 0.399, 16.405], [5.757, 4.757, 16.626], [7.505, 5.912, 21.934], [2.161, 7.092, 16.628], [8.035, 2.322, 16.444], [9.256, 3.061, 23.941], [5.754, 5.871, 23.886], [5.111, 7.812, 16.81], [7.506, 1.915, 23.511], [1.075, 7.739, 18.308], [7.505, 8.633, 22.127], [2.254, 0.616, 23.88], [4.005, 1.911, 23.512], [4.094, 1.155, 16.467], [2.333, 10.47, 20.177], [9.031, 0.816, 19.541], [1.204, 4.07, 17.629], [7.93, 6.218, 19.266], [5.523, 9.907, 20.263], [6.797, 8.931, 14.893], [10.214, 3.828, 13.034], [4.292, 5.58, 14.707], [1.401, 9.263, 14.806], [5.524, 7.22, 19.68], [0.885, 2.3, 19.339], [7.317, 3.861, 10.514], [9.223, 3.924, 20.316], [0.973, 2.303, 17.233], [10.194, 5.643, 15.983], [2.259, 1.74, 16.075], [0.643, 0.505, 19.687]]}, "structure_after_r2SCAN": {"cell_angstrom": [10.5, 10.5, 29.0], "elements": "O O O O O O Si O O O O Si O Si O O O O O O Si Si O O O Si O O Si Si O O Si O O O Si Si O O O Si O Si O Si O O O O O Si Si Si O O Si Si O Si O Si O Si O O O Si O O O Si O Hf Hf O O Hf O Hf Hf O O Hf O O Hf O O O O O Hf Hf Hf O O O O O O Hf O Hf O O O Hf O Hf O Hf Hf Hf O O Hf O O O O O O Hf O O O O O O O O Hf O O O Hf Hf O O Hf Hf O O O Rb O Rb Rb O Rb O O Rb O Ti Rb O Ti", "tags": "011100101001001010101011100101000010110010110100011001110010010011011101122211221122222221111111222122221222111221111121211112221121122121222111111111111111111", "positions_angstrom": [[5.513, 0.102, 5.368], [9.702, 0.583, 9.64], [0.059, 6.441, 12.098], [6.268, 6.982, 10.093], [1.048, 9.253, 6.131], [4.401, 6.578, 8.256], [4.337, 3.553, 9.536], [0.268, 1.223, 5.327], [5.61, 0.675, 12.514], [9.171, 1.807, 7.313], [7.974, 6.078, 5.198], [4.356, 0.885, 13.535], [6.774, 4.021, 6.177], [9.333, 6.546, 7.94], [8.177, 0.55, 11.751], [2.059, 8.61, 8.445], [9.509, 8.794, 11.033], [5.366, 3.629, 8.258], [9.392, 6.602, 9.564], [2.837, 3.448, 8.818], [5.157, 7.659, 9.153], [8.251, 4.642, 5.977], [4.094, 5.035, 10.284], [8.04, 6.735, 11.873], [4.484, 2.317, 14.281], [6.03, 10.327, 8.382], [4.247, 4.987, 6.214], [6.396, 0.196, 9.893], [10.263, 1.562, 8.465], [2.531, 8.34, 9.96], [8.074, 7.434, 7.386], [4.642, 2.486, 5.959], [9.298, 1.867, 5.693], [9.106, 3.44, 5.255], [0.265, 0.428, 12.105], [2.879, 0.58, 5.867], [6.643, 0.033, 11.476], [2.714, 5.489, 11.014], [4.71, 0.629, 7.841], [7.489, 8.835, 5.272], [2.894, 0.637, 12.802], [4.408, 0.924, 6.251], [2.121, 6.836, 10.349], [1.839, 0.446, 11.595], [7.22, 0.104, 7.328], [4.701, 5.602, 13.105], [5.75, 8.758, 8.145], [9.016, 5.047, 7.366], [2.831, 7.26, 6.311], [1.932, 1.658, 10.563], [1.97, 9.491, 10.924], [1.318, 0.357, 6.247], [1.547, 7.996, 7.038], [1.669, 3.078, 9.846], [3.173, 5.684, 12.553], [1.616, 4.272, 10.948], [7.268, 7.373, 5.952], [4.265, 6.544, 6.634], [6.689, 8.973, 11.842], [5.257, 3.793, 6.646], [1.049, 0.831, 7.784], [6.603, 7.392, 11.624], [5.643, 7.14, 5.992], [7.098, 10.354, 5.716], [4.832, 2.516, 10.568], [4.137, 8.45, 10.126], [0.276, 7.023, 7.32], [9.548, 10.402, 11.113], [5.463, 6.983, 12.692], [0.206, 2.966, 9.145], [8.124, 0.929, 5.055], [9.513, 7.116, 11.164], [10.784, 9.108, 19.423], [0.822, 1.862, 23.496], [0.822, 7.117, 23.494], [6.075, 3.016, 23.917], [6.076, 2.111, 16.395], [5.879, 8.661, 18.538], [9.576, 8.267, 23.918], [9.573, 9.702, 22.39], [0.948, 4.29, 19.505], [0.806, 0.404, 17.74], [2.567, 8.265, 23.92], [7.822, 7.119, 23.499], [7.822, 0.613, 21.909], [4.322, 0.613, 21.907], [2.572, 4.451, 22.397], [6.073, 8.266, 23.926], [9.573, 5.825, 23.867], [4.612, 10.241, 17.922], [5.874, 4.516, 20.139], [10.439, 8.324, 16.89], [5.926, 3.676, 14.834], [4.527, 0.78, 19.78], [8.196, 2.26, 20.089], [7.88, 3.078, 18.209], [7.826, 3.339, 22.102], [4.322, 5.864, 21.912], [0.825, 5.856, 21.914], [7.828, 3.206, 14.669], [0.824, 3.33, 22.105], [4.322, 7.115, 23.498], [6.069, 0.575, 23.864], [2.571, 9.7, 22.389], [7.767, 8.774, 18.156], [0.822, 8.58, 22.096], [2.575, 5.823, 23.868], [6.074, 4.456, 22.393], [2.676, 4.615, 20.345], [5.706, 3.555, 18.371], [4.448, 10.351, 14.795], [6.072, 9.704, 22.395], [9.576, 4.454, 22.396], [9.457, 9.736, 17.836], [3.126, 7.541, 19.269], [0.426, 6.101, 18.8], [4.231, 6.22, 16.567], [6.22, 1.965, 19.812], [2.57, 3.012, 23.925], [4.147, 2.236, 18.294], [4.323, 3.338, 22.108], [10.203, 2.676, 16.215], [4.202, 5.034, 18.159], [4.24, 6.028, 19.903], [5.778, 4.43, 12.897], [9.571, 0.572, 23.862], [4.323, 8.587, 22.109], [0.822, 0.606, 21.911], [8.575, 0.335, 16.36], [6.051, 4.683, 16.568], [7.821, 5.865, 21.914], [2.435, 7.046, 16.607], [8.275, 2.244, 16.383], [9.573, 3.014, 23.922], [6.07, 5.824, 23.867], [5.373, 7.731, 16.787], [7.823, 1.869, 23.492], [1.38, 7.68, 18.303], [7.822, 8.587, 22.108], [2.571, 0.57, 23.861], [4.321, 1.865, 23.493], [4.327, 1.107, 16.481], [2.636, 10.423, 20.149], [9.31, 0.744, 19.533], [1.508, 4.016, 17.601], [8.246, 6.16, 19.229], [5.822, 9.843, 20.234], [6.978, 8.928, 14.9], [10.308, 3.715, 13.074], [4.462, 5.477, 14.706], [1.634, 9.309, 14.888], [5.846, 7.137, 19.673], [1.147, 2.242, 19.288], [7.317, 3.794, 10.615], [9.536, 3.857, 20.284], [1.197, 2.261, 17.207], [10.562, 5.657, 15.892], [2.489, 1.675, 16.08], [0.938, 0.44, 19.665]]}, "run_times": ["melt and quench of 2 cells with the learned potential PET-MAD, 64 runs (159 atoms): 2,963 to 5,869 s each on 4 vCPUs (AMD EPYC, Intel Xeon).", "r²SCAN relaxation, 126 runs (159 atoms): 98 to 1,283 s each on 16 vCPUs (AMD EPYC, Intel Xeon).", "HSE06 single point, 4 runs (159 atoms): 597 to 708 s each on 16 vCPUs (AMD EPYC)."]}